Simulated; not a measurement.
{"material": "bilayer CdAlCl₄", "family": "bilayers of layered halides, oxides and other crystals", "design": {"layer": "CdAlCl4"}, "joint": "bilayer CdAlCl₄", "method": "Two layers in vacuum, at 0 K, with their atoms and lattice relaxed in r²SCAN+rVV10 (PAW, 500 eV, and 700 eV for the lattice). They are also pressed up to 1.2 Å closer and relaxed again, and the lower minimum is kept. Stiffnesses are those between the layers' centres of mass, with each plane of atoms free to move as a whole, and that for shear is the mean of two directions. The parted layers keep the joint's lattice. Where a crystal has two unlike gaps that alternate, only one is calculated. Band gaps are found on a k-mesh, where any spin–orbit shift is r²SCAN's, and any shift to HSE06 is interpolated from a mesh that may be coarser. Energies and forces have no spin–orbit coupling or dipole correction. No other stacking, magnetic order or charge-density wave is sought.", "check_against_measurements": {"summary": "The gap was compared with those of 43 bulk crystals (Crystallography Open Database), 36 of them with halogens outermost. On the 40 that gave a value it was 0.02 Å too wide on average, and 0.11 Å off in a change between two of them, against 1.0 Å for predicting none. Only three had gaps under 2 Å, which came out about 0.16 Å too narrow, and without them the error is 0.09 Å against 0.46. All but one had at most 8 atoms in a layer's cell, as only half of the list does. The comparison leaves out hydroxides, which are unchecked, and five layers with pnictogens outermost that had been compared earlier, one of which was 1.1 Å wider than its bulk crystal. The stiffnesses were compared with 13 crystals' each, nearly all from a bulk crystal's elastic constants or vibrations, which needn't be a bilayer's. A change in the shear stiffness was off by a factor of 2.3, against 2.7 for predicting none, and one in the normal stiffness by a factor of 2.6, which is no better than predicting none. Without that same pnictogen the factors are 1.5 and 1.9. The work of separation is unchecked.", "properties": {"gap between the layers": {"bar": "met", "least_change_taken_as_resolved": "0.35 Å"}}, "failed": {"normal stiffness": "an error in a change of 0.96 in the logarithm, against a bar of 0.25 and 0.88 for predicting no change"}}, "start": "The layers began as they lie in a library's structure of the crystal, in space group 2, which a learned potential had relaxed. Their gap began at 3.67 Å. Once relaxed, they were pressed 1.2 Å closer and relaxed again, which led to the same energy, within 0.002 J/m².", "spins": "The calculation has no spin polarisation.", "k_mesh": [10, 10], "values": {"normal_stiffness_GPa_per_nm": 36.8, "breathing_mode_per_cm": 28.3, "breathing_mode_share_of_rigid_motion": 0.83, "shear_stiffness_GPa_per_nm": 7.6, "shear_modes_per_cm": [12.4, 12.5], "gap_between_outermost_nuclei_angstrom": 3.055, "nearest_atoms": "Cl–Cl", "nearest_distance_angstrom": 3.69, "work_of_separation_J_per_m2": 0.168, "rigid_pull_angstrom_and_J_per_m2": [[-0.3585, 0.0411], [-0.1785, 0.0082], [0.0015, 0.0], [0.1815, 0.0056], [0.3615, 0.0181], [0.5415, 0.0335], [0.7215, 0.0492], [0.9015, 0.064], [1.0815, 0.0772]], "one_layer_as_it_lies_in_the_joint": {"method": "HSE06 plus r²SCAN's spin–orbit shift", "band_gap_eV": 4.04}, "bilayer": {"method": "HSE06 plus r²SCAN's spin–orbit shift", "band_gap_eV": 3.97}}, "structure_before_relaxing": {"lattice_angstrom": [[6.8596, 0.0, 0.0], [-3.4564, 5.9638, 0.0], [0.0, 0.0, 30.24]], "symbols": ["Al", "Cd", "Cl", "Cl", "Cl", "Cl", "Cd", "Cl", "Al", "Cl", "Cl", "Cl", "Al", "Cd", "Cl", "Cl", "Cl", "Cl", "Cd", "Cl", "Al", "Cl", "Cl", "Cl"], "positions_angstrom": [[2.86, 2.91, 8.105], [-0.599, 4.905, 8.954], [0.878, 3.262, 7.278], [4.159, 4.466, 7.296], [3.549, 1.01, 7.29], [2.864, 2.953, 10.223], [-0.583, 4.951, 11.61], [-1.274, 2.882, 13.274], [6.274, 0.982, 12.459], [1.519, 5.39, 13.268], [1.397, 0.63, 13.286], [6.27, 0.939, 10.341], [1.731, 0.838, 17.781], [5.132, 2.833, 18.63], [-0.251, 1.191, 16.954], [3.03, 2.394, 16.972], [-1.036, 4.902, 16.966], [1.735, 0.881, 19.899], [5.148, 2.88, 21.286], [4.457, 0.811, 22.95], [1.689, 4.874, 22.135], [0.39, 3.318, 22.944], [3.671, 4.522, 22.962], [1.685, 4.831, 20.017]], "layer": [0, 0, 0, 0, 0, 0, 0, 0, 0, 0, 0, 0, 1, 1, 1, 1, 1, 1, 1, 1, 1, 1, 1, 1]}, "structure": {"lattice_angstrom": [[6.4057, 0.0134, 0.0], [-3.2161, 5.5573, 0.0], [0.0, 0.0, 29.16]], "symbols": ["Al", "Cd", "Cl", "Cl", "Cl", "Cl", "Cd", "Cl", "Al", "Cl", "Cl", "Cl", "Al", "Cd", "Cl", "Cl", "Cl", "Cl", "Cd", "Cl", "Al", "Cl", "Cl", "Cl"], "positions_angstrom": [[2.64, 2.733, 7.885], [-0.574, 4.585, 8.765], [0.629, 2.835, 7.098], [3.732, 4.425, 7.095], [3.555, 0.939, 7.095], [2.65, 2.733, 9.999], [-0.513, 4.568, 11.365], [-1.455, 2.67, 13.027], [5.872, 0.887, 12.25], [1.575, 4.749, 13.052], [1.495, 0.793, 13.001], [5.853, 0.877, 10.136], [1.607, 0.827, 16.908], [4.776, 2.703, 17.793], [-0.421, 0.908, 16.157], [2.688, 2.522, 16.107], [-0.688, 4.588, 16.131], [1.626, 0.838, 19.023], [4.837, 2.686, 20.394], [3.924, 0.775, 22.063], [1.623, 4.539, 21.273], [0.531, 2.846, 22.064], [3.634, 4.437, 22.06], [1.613, 4.538, 19.16]], "layer": [0, 0, 0, 0, 0, 0, 0, 0, 0, 0, 0, 0, 1, 1, 1, 1, 1, 1, 1, 1, 1, 1, 1, 1]}, "run_times": ["r²SCAN+rVV10 relaxation of the lattice in the DFT code, 2 runs (24 atoms): 430 to 516 s each on 16 vCPUs (AMD EPYC).", "r²SCAN+rVV10 relaxation, 3 runs (12 to 24 atoms): 30 to 192 s each on 16 vCPUs (AMD EPYC).", "r²SCAN+rVV10 single points, 15 runs (24 atoms): 56 to 712 s each on 16 vCPUs (AMD EPYC, Intel Xeon).", "r²SCAN+rVV10 band edges, 4 runs (12 to 24 atoms): 17 to 52 s each on 16 vCPUs (AMD EPYC, Intel Xeon).", "r²SCAN spin–orbit band edges (12 atoms): 193 s on 16 vCPUs (AMD EPYC).", "HSE06 band edges, 2 runs (12 to 24 atoms): 73 to 420 s each on 16 vCPUs (AMD EPYC, Intel Xeon).", "r²SCAN spin–orbit band edges (24 atoms): 134 s on 60 vCPUs (AMD EPYC)."]}